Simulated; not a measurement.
{"formula": "Ca3Ni2Si4", "space_group": "C2/m", "property": "Bader charges", "method": {"name": "r²SCAN, with Bader's analysis of the density", "program": "our DFT code", "known_error": "In our tests on over 100 crystals, our DFT code's and VASP's mean charges of an element differed by 0.01 e in the median, and by about 0.3 e at most, in perchlorates, where our DFT code's match a calculation with all the electrons."}, "notes": ["Sites are numbered by element in the order of the structure's list, and are given only where an element's atoms differ by 0.05 e or more.", "A Bader charge is not an oxidation state: in a salt it's usually smaller, and in an alloy it also counts how the atoms share the space.", "Our own script averages the atoms' charges, and gives any maximum of the density on a bond between two like atoms of a non-metal or metalloid to those atoms.", "Electrons between the atoms, as in an electride, count as an atom's unless the density has a maximum there."], "values": {"mean_charges_e": {"Ca": 1.41, "Ni": -0.97, "Si": -0.57}, "charges_of_unlike_sites_e": {"Si1": -0.49, "Si2": -0.66}, "mean_basin_volumes_Å3": {"Ca": 13.9, "Ni": 20.8, "Si": 23.5}}, "structure": {"cell": {"a": 11.294, "b": 3.812, "c": 8.288, "beta": 96.18}, "sites": [["Ca", "2a", 0, 0, 0], ["Ca", "4i", 0.333, 0, 0.3371], ["Ni", "4i", 0.3902, 0, 0.7229], ["Si", "4i", 0.0557, 0, 0.3846], ["Si", "4i", 0.2831, 0, 0.9342]], "relaxed_in": "r²SCAN", "starting_structure": "a calculated one from the Alexandria database"}, "ground_state": {"method": "r²SCAN", "program": "our DFT code", "energy_above_hull_meV_per_atom": 43, "magnetic_order": "none"}, "run_times": {"this_property": ["Our DFT code, r²SCAN single point with Bader charges (9 atoms, 540 k-points): 14 s on 16 vCPUs (AMD EPYC)."]}}